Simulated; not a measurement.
{"formula": "BaPt2S3", "space_group": "P4_12_12", "property": "point defect", "of": {"defect": "Cl on S's site", "site": ["S", "8b", 0.165, 0.256, 0.7461]}, "method": {"name": "HSE06 supercell at one k-point, with the atoms held where r²SCAN left them after a search in PBEsol, and corrected for its size", "program": "VASP 6.6.1, with our DFT code for the band gap and the permittivities, and pydefect 0.10.1 for the correction"}, "notes": ["Charges from +1 to −1 were calculated, in a supercell of 48 atoms whose images lie 9.6 Å apart. There, at one mean-value k-point, away from Γ, VASP relaxed twelve defect structures with PBEsol, and then, with r²SCAN, the best at each charge that the defect held. A relaxation stops, often at its first step in the second functional, once it is predicted to gain under 4 meV more in the first or 8 meV in the second, and that gain is counted. One that runs out of steps may have up to 50 meV left. The size correction (after Kumagai and Oba) uses a static permittivity of 13.5 to 17.0 by axis. Of two sites it is on the one that is lowest at a charge of +1, by 1.52 eV in PBEsol. Its other charges were started only there, and on another site its levels may differ.", "Only the nearest neighbours are listed, so longer bonds may be left out.", "The remaining notes are on the crystal's structure and ground state.", "The gap in r²SCAN is typically 20 to 30% too narrow, by our tests."], "caution": "Some of these results are doubtful; see the notes after them.", "structure": {"cell": {"a": 6.815, "c": 12.387}, "sites": [["Ba", "4a", 0.1768, 0.1768, 0], ["Pt", "8b", 0.0062, 0.25, 0.3749], ["S", "4a", 0.7444, 0.7444, 0], ["S", "8b", 0.165, 0.256, 0.7461]], "relaxed_in": "r²SCAN", "starting_structure": "a measured one from the Crystallography Open Database"}, "values": {"host_band_gap_eV": 2.07, "stable_charges": [1, 0, -1], "transition_levels": [{"charges": "+1/0", "above_valence_band_eV": 1.6, "below_conduction_band_eV": 0.48}, {"charges": "0/-1", "above_valence_band_eV": 1.82, "below_conduction_band_eV": 0.25}]}, "ground_state": {"method": "r²SCAN", "program": "our DFT code", "energy_above_hull_meV_per_atom": 0, "magnetic_order": "none"}, "notes_on_the_results": {"notes": ["VASP then ran HSE06 on four of the defect's structures and on the perfect cell, with the atoms held. Those are the states that were stable in r²SCAN or might become so, and the hybrid hasn't tested any other charge. The valence-band top is the perfect cell's highest level, moved by r²SCAN's step from its k-point to the true top, and the gap of 2.1 eV is HSE06's by our DFT code. These values leave out spin–orbit coupling, which narrows the ground state's gap by 0.02 eV.", "As the Fermi level rises through the gap, the defect's charge goes from +1 to 0, then −1. (+1/0) lies 1.60 eV above the valence-band top and 0.48 eV below the conduction-band bottom. (0/−1) lies 1.82 eV above the valence-band top and 0.25 eV below the conduction-band bottom.", "Counting from the valence-band top, the study from r²SCAN's energies, in the same gap, has (+1/0) at 1.50 eV; (0/−1) at 1.59 eV. That study's energy at a charge of 0 isn't plain r²SCAN's, whose self-interaction tends to spread a carrier. The trapped electron's energy is taken from its orbital, as calculated in the same structure without that carrier. Not all of that study's levels are settled.", "At a charge of +1, it has 2 Pt at 2.42 Å and 2 Ba at 3.26 to 3.42 Å, where S had 2 Pt at 2.34 Å and 2 Ba at 3.19 to 3.36 Å. At a charge of 0, with one unpaired electron and 58% of the atoms' spin on one Pt, it has 2 Pt at 2.43 to 2.75 Å and 2 Ba at 3.12 to 3.32 Å, where S had 2 Pt at 2.34 Å and 2 Ba at 3.19 to 3.36 Å, and lies 0.3 Å off the site. At a charge of −1, it has 1 Pt at 2.51 Å and 2 Ba at 3.07 to 3.13 Å, where S had 2 Pt at 2.34 Å and 1 Ba at 3.19 Å (of which 1 Pt is now 3.16 Å away), and lies 0.6 Å off the site.", "With self-interaction taken out, the study in r²SCAN traps an electron 0.57 eV from the conduction-band bottom, at a charge of 0. Methods can differ by half an eV or more on such a carrier, even on one structure.", "The charge 0 is stable by only 0.11 eV, which is within this method's error, so it may not be stable at all.", "Another form of this crystal is 4 meV per atom lower, so this one may be unstable to a distortion that this supercell can't hold."], "on_the_method": {"known_error": "Twenty donors' levels were 0.13 eV from measured ones on average, but the eight deeper than 0.1 eV were 0.3 off and the worst 1.2."}}, "run_times": {"this_property": ["Our DFT code, r²SCAN single point (24 atoms, 16 k-points): 16 s on 4 vCPUs (AMD EPYC).", "Our DFT code, HSE06 single point with band energies (24 atoms, 32 k-points, bands at 3 k-points): 3.0 min on 32 vCPUs (AMD EPYC).", "Our DFT code, r²SCAN single point with band energies (24 atoms, 75 k-points, bands at 4 k-points): 16 s on 16 vCPUs (AMD EPYC).", "Our DFT code, r²SCAN DFPT Γ-point phonons, permittivity and Born charges with their ground state (24 atoms, 36 k-points, further k-points of its own for the field's response): 3.7 min on 16 vCPUs (AMD EPYC).", "pydefect, finite-size charge corrections, 16 runs: 2 to 4 s each on 4 vCPUs (AMD EPYC), summing to 47 s.", "Its runs, timed or not, include those on the perfect crystal, and the semilocal search for the defect's structures."]}}